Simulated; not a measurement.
{"formula": "Sr2SmSbO6", "space_group": "P2_1/c", "property": "point defect", "of": {"defect": "Sm vacancy"}, "method": {"name": "r²SCAN supercell at one k-point, searched from several starting structures in PBEsol, corrected for its size, and set against HSE06's band edges", "program": "VASP 6.6.1, with our DFT code for the band edges and the permittivity, and pydefect 0.10.1 for the correction", "known_error": "This sort of defect wasn't checked systematically, but donors' levels deeper than 0.1 eV were 0.4 eV from measured ones on average, and anion vacancies' 0.6 eV, and localised holes were up to 0.8 eV too deep; formation energies were 0.5 eV off for Schottky and Frenkel pairs, nearly all in halides, and a like calculation of neutral oxygen vacancies was 0.8 eV off."}, "notes": ["Charges from +3 to −3 were calculated, in a supercell of 80 atoms whose images lie 11.7 Å apart. There, at one mean-value k-point, away from Γ, VASP relaxed 55 defect structures with PBEsol, and then, with r²SCAN, the best at each charge that the defect held. A relaxation stops, often at its first step in the second functional, once it is predicted to gain under 4 meV more in the first or 8 meV in the second, and that gain is counted. One that runs out of steps may have up to 50 meV left. The size correction (after Kumagai and Oba) uses a static permittivity of 15.8 to 18.6 by axis.", "At a charge of −1 or above, the vacancy's holes can bond the anions around it in many ways. So further starting structures brought those anions together, or moved one towards the empty site. The most promising new structures, if any, were also relaxed in r²SCAN, and count where it finds them clearly lower. A still lower one isn't ruled out.", "The remaining notes are on the crystal's structure and ground state.", "Sm is calculated as trivalent, with its 4f electrons held in the core, so their moment and levels are left out. Its PAW file is pslibrary's, regenerated with an added f projector that was set by agreement with VASP.", "Sm's empty 4f level may really lie below the conduction band, and narrow the gap.", "The gap in r²SCAN is usually too narrow, unless a real 4f level lies inside it.", "The ground state's values with spin–orbit coupling are our DFT code's without it, plus the changes that VASP finds in r²SCAN, since our DFT code can't add it with our PAW files that hold 4f electrons in the core."], "caution": "Some of these results are doubtful; see the notes after them.", "values": {"host_band_gap_eV": 5.63, "stable_charges": null, "transition_levels": [{"charges": "+3/+1", "above_valence_band_eV": 1.08, "below_conduction_band_eV": 4.55}, {"charges": "+1/0", "above_valence_band_eV": 1.26, "below_conduction_band_eV": 4.37}, {"charges": "0/-1", "above_valence_band_eV": null, "below_conduction_band_eV": null}, {"charges": "-1/-2", "above_valence_band_eV": null, "below_conduction_band_eV": null}, {"charges": "-2/-3", "above_valence_band_eV": 1.78, "below_conduction_band_eV": 3.85, "kind": "hole localised at the defect"}], "formation_energy_with_fermi_level_at_valence_band_top_eV": {"+3": 1.41, "+2": 2.49, "+1": 3.57, "0": 4.83, "-1": null, "-2": 7.46, "-3": 9.25}, "formation_energy_with_fermi_level_in_mid_gap_eV": 0.8, "growth_for_these_energies": {"favours_the_defect": "most", "chemical_potentials_from_elements_at_0_K_eV": {"Sm": -8.2}, "in_equilibrium_with": ["O₂ gas at 1000 K and 1 bar", "solid Sr₆Sb₂O₁₁ (structure by analogy)", "solid Sr₂Sb₂O₇ from the Materials Project"]}, "opposite_growth": {"chemical_potentials_from_elements_at_0_K_eV": {"Sm": -4.73}, "in_equilibrium_with": ["elemental Sb", "solid Sm₂O₃ from the Materials Project", "solid SrO from the Materials Project"], "adds_to_formation_energy_eV": 3.47}, "unpaired_electrons_outside_4f_shells": {"+3": 0, "+1": 0, "0": 1, "-1": 0, "-2": 1, "-3": 0}, "capture_of_a_carrier": {"charge_before": -2, "captures": "electron", "zero_phonon_line_eV": 3.85, "relaxation_energy_eV": 1.34, "mean_phonon_energy_meV": 49, "huang_rhys_factor": 27.4, "classical_barrier_to_nonradiative_capture_eV": 1.17, "emission_peak_if_radiative_eV": 2.51, "emission_width_at_300_K_eV": 0.7}}, "structure": {"cell": {"a": 5.859, "b": 5.948, "c": 10.159, "beta": 124.89}, "sites": [["Sr", "4e", 0.2602, 0.0388, 0.7503], ["Sm", "2a", 0, 0, 0], ["Sb", "2d", 0.5, 0, 0.5], ["O", "4e", 0.1845, 0.0268, 0.2691], ["O", "4e", 0.2714, 0.6933, 0.0429], ["O", "4e", 0.3582, 0.2276, 0.0473]], "relaxed_in": "r²SCAN", "starting_structure": "a calculated one from the Materials Project"}, "ground_state": {"method": "r²SCAN", "program": "our DFT code", "energy_above_hull_meV_per_atom": 0, "magnetic_order_without_4f_moments": "none"}, "notes_on_the_results": {"notes": ["Aligned by the mean electrostatic potential, HSE06's valence-band top lies 0.80 eV below r²SCAN's, and its conduction-band bottom 0.21 eV above r²SCAN's, whose gap is 4.61 eV with the supercell's settings. These values leave out spin–orbit coupling, which hardly changes the ground state's gap. The 4f electrons of Sm are held in the core, so any band edge, level or trapping that they would bring is left out. Unless it is said below, a deep level stays put while those edges move, so its depth changes by that edge's shift.", "The level (+3/+1) takes more than one electron at once, but there the charge +2 lies 0.00 eV higher, so near that a negative U isn't shown. The charges' crossing (0/−3) lies 1.47 eV above the valence-band top. At the level (−2/−3) the hole is localised on a single O (one with 1 Sb and 4 Sr neighbours). Its energy is taken from the orbital that it empties, in the distorted cell with that orbital filled, since r²SCAN would spread it out, and moves with the valence-band top from r²SCAN to HSE06.", "At a charge of −3, its 6 nearest O (at first 2.30 Å away) move about 0.1 Å outwards. At a charge of 0, with one unpaired electron and 80% of the atoms' spin on two O, one O atom nearby moves 1.7 Å, and then has 1 O at 1.38 Å. At a charge of +1, one O atom nearby moves 2.1 Å, into the empty site, and then has 2 O at 1.48 to 1.52 Å. At a charge of +3, one O atom nearby moves 2.4 Å, into the empty site, and then has 2 O at 1.43 to 1.47 Å, while one other O atom moves 1.7 Å, and 4 atoms have between them formed 3 O–O bonds of 1.43 to 1.47 Å. At a charge of −2 the defect has the localised hole. 69% of its orbital is on one O, with 23% on another O nearby. The first O's bond to Sb, of 1.94 Å, lengthens by 0.05 Å, and its 4 bonds to Sr, of 2.40 to 3.18 Å, lengthen by between 0.01 and 0.44 Å. The O moves 0.38 Å relative to those neighbours.", "At a charge of −2 the defect can capture an electron from the conduction-band bottom, which frees 3.85 eV. The atoms then move, by 4.5 amu^½ Å in mass-weighted distance, and give 1.34 eV to phonons, so the emission peaks at 2.51 eV. Of that relaxation, 0.34 eV is the correction for the cell's size, mostly for the ions' polarisation beyond it. The motion and its forces are only those within the cell. By the forces that set off that motion, the phonons' mean energy is 49 meV, and so the Huang–Rhys factor is 27. That makes the band 0.60 eV wide at half its height in the cold, and 0.70 eV at 300 K. The two states' parabolas cross 1.2 eV up, which is the classical barrier to capture without light. Any error in HSE06's gap passes into these energies. Stiff modes rule the phonons' mean energy, so the Huang–Rhys factor is a lower bound. The electron is taken from its band's edge, though by this method it first traps itself in this crystal, by 0.70 eV, which would lower the zero-phonon line by as much. In our tests in GaN, this method's emission peaks were 0.15 to 0.9 eV too low.", "The closed shell at a charge of −1 came out unstable beside a stable open one, from whose structure it wasn't started. So a lower form or spin of it may have been missed, and its energy and levels aren't settled. By this method a hole also traps itself in the perfect crystal, by 0.67 eV, so no more than the rest of its depth binds it to the defect.", "These numbers aren't settled, and are only for information. The charges that came out stable are +3, +1, 0, −2 and −3. With the Fermi level at the valence-band top, the formation energy came out at 6.71 eV at a charge of −1. Counted from the valence-band top, the runs put the level (0/−2) at 1.32 eV.", "O₂ is taken as no richer than at 1000 K and 1 bar, and all else is at 0 K. With the Fermi level less than 2.55 eV below the conduction-band bottom its energy is below zero, so it would form until it had pushed the Fermi level back.", "Its structure at a charge of −1 isn't described here, and may differ by bonds that are broken or made. Only the nearest neighbours are listed, so longer bonds may be left out. HSE06 often makes so wide a gap too narrow, by a few tenths of an eV or, in the widest, by over 2 eV, so levels may lie further from one edge or both than is given, and one just inside the true gap may be missed. The edges' error also passes into the formation energies of charged states, and of those with a shallow or localised carrier.", "The remaining notes are on the crystal's structure and ground state.", "Learned potentials relaxed some other structures of this formula and put them higher, and DFT didn't calculate them, so one may still be lower."]}, "run_times": {"this_property": ["Our DFT code, r²SCAN single point (20 atoms, 36 k-points): 9 s on 4 vCPUs (Intel Xeon).", "Our DFT code, HSE06 single point with band energies (20 atoms, 24 k-points, bands at 3 k-points): 2.2 min on 16 vCPUs (Intel Xeon).", "Our DFT code, r²SCAN single point with band energies (20 atoms, 64 k-points, bands at 4 k-points): 31 s on 4 vCPUs (Intel Xeon).", "Our DFT code, r²SCAN DFPT Γ-point phonons, permittivity and Born charges with their ground state (20 atoms, 36 k-points, 144-point k-mesh for the field's response in a reduced basis): 7.5 min on 16 vCPUs (AMD EPYC).", "pydefect, finite-size charge corrections, 68 runs: 1 to 4 s each on 4 vCPUs, summing to 2.8 min.", "Its runs, timed or not, include those on the perfect crystal, and any on an element, but not those behind its hull of competing phases."]}}